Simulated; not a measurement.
{"title": "On β-PbF₂(111), one Pb atom takes 1 Br in exchange for the surface's halide", "sort": "ligand exchange", "process": "A model of a step in thermal atomic layer etching. Materials and reagents are varied systematically, so this pair needn't be a known or workable etch.", "surface": "β-PbF₂(111). The reacting atom is one of the top Pb atoms, chosen for its low coordination. It starts with 7 F as neighbours, of which no F is terminal.", "notation": "Each energy is that of its equation's right side less the left, so it's negative where energy is released. What isn't in square brackets is a gas.", "series": [{"series": "On fluorides and fluorinated surfaces, a metal atom takes 1 Br in exchange for the surface's halide", "what_changes": "the surface", "here": "β-PbF₂(111)"}, {"series": "On the (111) face of a fluorite difluoride, a metal atom takes 1 Br in exchange for the surface's halide", "what_changes": "the compound", "here": "PbF₂"}, {"series": "On β-PbF₂(111), one Pb atom takes 1 of an anionic ligand in exchange for the surface's halide", "what_changes": "the ligand", "here": "Br"}, {"series": "On β-PbF₂(111), one Pb atom takes one Br after another", "what_changes": "their number", "here": 1}], "method": {"slab": "The slab was cut from the crystal, at r²SCAN+rVV10's lattice, as a stoichiometric and nonpolar one whose ending the learned potential PET-MAD chose. Both its sides were relaxed in r²SCAN+rVV10 before its lowest atoms were held. For this record DFT relaxed all but the 18 held atoms of the slab's 81 (Pb₂₇F₅₄), in a periodic cell of 12.50 by 12.50 Å at 60° (1.35 nm²) that is 27.5 Å high.", "dft": "Plane-wave PAW DFT in our DFT code, with a cutoff of 570 eV (around which the plane waves fade out), the Γ point alone, Gaussian smearing of 0.02 eV and a dipole correction. Each gas is one molecule in a box, at the same cutoff. Structures were converged on r²SCAN+rVV10's own forces, to 0.03 eV/Å unless a doubt says otherwise, by our optimiser, in which a learned potential only chooses the next point. Each energy is then a single point with a search for lower electronic states, magnetic ones included. The values in HSE06-D3(BJ), rev-vdW-DF2, RPBE and ωB97M-V are such single points on r²SCAN+rVV10's structures, and not those methods' own minima or saddles. RPBE has no dispersion term, so can put a state that dispersion binds, as it does a large adsorbed molecule, far too high.", "search": "Each changed surface was searched with the potential PET-MAD-S 1.6, learned from r²SCAN without spin, with D3(BJ) added, in 144 to 528 relaxations from random starts, short hot dynamics, ligands placed anew and hops of anions. Only forms in which every ligand is whole and bonded to the reacting atom, and no other metal atom has moved by over 1.6 Å, were counted. Those counts include a deeper search, from new starts and with more moves of anions, for the surface without its Pb atom and 2 F. The vacancy was also searched without the limit on moves, which gained 0.1 eV at most. Molecules' shapes and spins were searched with the learned potential OrbMol-v2. DFT relaxed the lowest one or few of each, and its own lowest is given. A lower form may exist.", "crystal": "The bulk crystal is PbF₂ in the space group Fm-3m, relaxed in r²SCAN+rVV10, with a 6×6×6 mesh of k-points."}, "known_errors": ["This sort missed our check against the temperatures at which chlorosilanes and TiCl₄ begin to etch fluoride powders, which tests only an order. Over 17 cases, the energy of an atom's whole removal from one flat face in r²SCAN+rVV10 put 28 of 38 like pairs (74%) in the measured order, where the mark was 75% and chance gives 50%. Those cases rest on seven slabs, and no other ligand or sort of surface was tested.", "A search with twice the effort and another seed led DFT to a form of one of the changed surfaces over 0.1 eV lower in 11 of 46 repeated cases (by up to 1.33 eV). Those repeats were made without any deeper search. On halides, slabs with 1.5 to 2.1 times the atoms changed 12 cases' energies by 0.076 eV on average (2.1% of their mean size), and by at most 0.22. VASP, on the same structures and where it found the same total moments, changed 26 cases' energies by 0.035 eV on average (1.3% of their mean size), and by at most 0.18. A finer k-mesh changed 24 cases' energies by 0.007 eV on average (0.2% of their mean size), and by at most 0.08.", "With two or more ligands on the atom, one search alone can miss a far lower form. ", "Molecules and crystals passed our check of the changes between like cases, against measured or tabulated enthalpies, which include the vibrations that these energies lack. r²SCAN+rVV10's mean errors, with their shares of the enthalpies' mean size, were 0.17 eV (5%) for 19 sublimations of halides, 0.10 eV (9%) for 13 gaseous dimers and adducts, 0.31 eV (33%) for 9 gas reactions that each exchange two to four F for Cl (half of it from InF₃ alone) and 0.33 eV (35%) for 4 reactions that form gaseous acetylacetonates. In the first two groups its values mostly lie above the enthalpies. On r²SCAN+rVV10's structures the four shares were 4, 8, 50 and 52% in HSE06-D3(BJ); 11, 10, 39 and 46% in rev-vdW-DF2; 43, 42, 41 and 53% in RPBE; 4, 5, 35 and 24% in ωB97M-V.", "Energies are electronic ones, extrapolated to no smearing, with no zero-point, thermal or entropy terms and no spin–orbit coupling. They hold for this slab and coverage, and the slab's size wasn't varied for this case.", "These are differences between minima. No barrier was calculated, nor any decomposition of the ligands, and each gas is the one written molecule, though some would condense or form larger ones."], "doubts": ["Some of these results are doubtful; see the notes after them."], "values": [{"quantity": "energy to take up the last ligand from its acid", "definition": "[the starting surface] + HBr → [the surface with 1 Br on its Pb atom and 1 F fewer] + HF", "eV": {"r²SCAN+rVV10": -0.65, "HSE06-D3(BJ)": -0.52, "rev-vdW-DF2": -0.09, "RPBE": 0.6, "ωB97M-V": -0.62}, "agreement": "The 4 methods with dispersion agree on the sign, and span 0.56 eV, or 86% of r²SCAN+rVV10's value. RPBE, without dispersion, has the opposite sign to r²SCAN+rVV10."}, {"quantity": "energy for the atom to leave with its ligands", "definition": "[the surface with 1 Br on its Pb atom and 1 F fewer] → [the surface without its Pb atom and 2 F] + PbFBr", "eV": {"r²SCAN+rVV10": 2.91, "HSE06-D3(BJ)": 3.04, "rev-vdW-DF2": 2.85, "RPBE": 1.79, "ωB97M-V": 2.94}, "agreement": "The 4 methods with dispersion agree on the sign, and span 0.19 eV, or 7% of r²SCAN+rVV10's value. RPBE, without dispersion, has the same sign as r²SCAN+rVV10."}, {"quantity": "energy for the atom to leave as its plain halide", "definition": "[the starting surface] → [the surface without its Pb atom and 2 F] + PbF₂", "eV": {"r²SCAN+rVV10": 2.88, "HSE06-D3(BJ)": 3.24, "rev-vdW-DF2": 3.33, "RPBE": 2.96, "ωB97M-V": 2.92}, "agreement": "The 4 methods with dispersion agree on the sign, and span 0.45 eV, or 16% of r²SCAN+rVV10's value. RPBE, without dispersion, has the same sign as r²SCAN+rVV10."}, {"quantity": "energy of the whole removal from this site", "definition": "[the starting surface] + HBr → [the surface without its Pb atom and 2 F] + PbFBr + HF", "eV": {"r²SCAN+rVV10": 2.26, "HSE06-D3(BJ)": 2.52, "rev-vdW-DF2": 2.77, "RPBE": 2.39, "ωB97M-V": 2.32}, "agreement": "The 4 methods with dispersion agree on the sign, and span 0.51 eV, or 23% of r²SCAN+rVV10's value. RPBE, without dispersion, has the same sign as r²SCAN+rVV10."}, {"quantity": "energy of the whole removal from the bulk crystal", "definition": "[one Pb atom's share of the bulk crystal] + HBr → PbFBr + HF", "eV": {"r²SCAN+rVV10": 2.0, "HSE06-D3(BJ)": 1.78, "rev-vdW-DF2": 1.74, "RPBE": 0.86, "ωB97M-V": 1.95}, "agreement": "The 4 methods with dispersion agree on the sign, and span 0.26 eV, or 13% of r²SCAN+rVV10's value. RPBE, without dispersion, has the same sign as r²SCAN+rVV10."}, {"quantity": "energy to take up the last ligand from another reagent", "definition": "[the starting surface] + SiBr₄ → [the surface with 1 Br on its Pb atom and 1 F fewer] + SiFBr₃", "eV": {"r²SCAN+rVV10": -1.2, "HSE06-D3(BJ)": -0.92, "rev-vdW-DF2": -0.57, "RPBE": 0.14, "ωB97M-V": -1.16}, "agreement": "The 4 methods with dispersion agree on the sign, and span 0.63 eV, or 52% of r²SCAN+rVV10's value. RPBE, without dispersion, has the opposite sign to r²SCAN+rVV10."}, {"quantity": "energy of the whole removal from this site by that reagent", "definition": "[the starting surface] + SiBr₄ → [the surface without its Pb atom and 2 F] + PbFBr + SiFBr₃", "eV": {"r²SCAN+rVV10": 1.71, "HSE06-D3(BJ)": 2.12, "rev-vdW-DF2": 2.29, "RPBE": 1.93, "ωB97M-V": 1.79}, "agreement": "The 4 methods with dispersion agree on the sign, and span 0.58 eV, or 34% of r²SCAN+rVV10's value. RPBE, without dispersion, has the same sign as r²SCAN+rVV10."}], "notes": ["With 1 Br, 1 of the surface's own F has gone to a new site, and that state's energy includes this, on which the methods can differ much."], "states": {"about": "All of these are r²SCAN+rVV10's, unless a key names another method. An atom's number is its place in the cell, and a bonded neighbour is any atom within about 1.3 times the sum of the covalent radii. A slab's gap and edges are those of the whole thin slab at its k-points, surface states and underside included, so they aren't the material's own. Where a molecule has no bound empty level, its LUMO is a state of its box. The dipole is the whole cell's, and is positive where its positive end is on top. Numbers differ from state to state. Positions are those of the reacting atom, its ligands and their bonded neighbours, or of the atoms around a vacancy, with the vacuum along +z.", "each": [{"state": "the starting surface", "formula": "Pb₂₇F₅₄", "bonded_neighbours_Å": {"Pb26": "F46 2.46, F64 2.48, F66 2.49, F72 2.50, F51 2.57, F37 2.57, F59 2.57"}, "bonds_that_tie_it_to_the_surface_Å": {"Pb26": [2.46, 2.48, 2.49, 2.5, 2.57, 2.57, 2.57]}, "bader_charges_e": {"Pb26": 1.61}, "gap_eV": {"r²SCAN+rVV10": 4.77, "HSE06-D3(BJ)": 5.63}, "band_edges_from_the_vacuum_eV": {"r²SCAN+rVV10": {"highest_filled": -6.68, "lowest_empty": -1.91}, "HSE06-D3(BJ)": {"highest_filled": -7.22, "lowest_empty": -1.59}}, "dipole_e_Å": 0.02, "positions_Å": "Pb26 4.16 7.22 13.39; F37 2.08 8.42 12.50; F46 4.16 7.21 10.93; F51 6.25 8.42 12.49; F59 4.17 4.81 12.49; F64 4.16 9.62 14.04; F66 2.08 6.01 14.03; F72 6.25 6.01 14.04"}, {"state": "the surface with 1 Br on its Pb atom and 1 F fewer", "formula": "Pb₂₇BrF₅₃", "other_starts_relaxed_by_dft_lie_higher_by_eV": [0.0, 0.0, 0.13], "bonded_neighbours_Å": {"Pb26": "F65 2.40, F71 2.40, F46 2.45, F51 2.49, F37 2.49, F63 2.57, Br81 3.21"}, "bonds_that_tie_it_to_the_surface_Å": {"Pb26": [2.4, 2.4, 2.45, 2.49, 2.49, 2.57]}, "ligands'_bonds_to_metal_atoms_Å": ["Br: Br81–Pb19 3.19, Br81–Pb25 3.20, Br81–Pb26 3.21"], "rise_from_its_starting_place_Å": -0.16, "bader_charges_e": {"Pb26": 1.54, "Br81": -0.72}, "gap_eV": {"r²SCAN+rVV10": 4.21, "HSE06-D3(BJ)": 4.95}, "band_edges_from_the_vacuum_eV": {"r²SCAN+rVV10": {"highest_filled": -6.5, "lowest_empty": -2.3}, "HSE06-D3(BJ)": {"highest_filled": -6.93, "lowest_empty": -1.98}}, "dipole_e_Å": -0.07, "positions_Å": "Pb19 6.27 3.59 13.23; Pb25 2.06 3.59 13.23; Pb26 4.17 7.24 13.23; F37 2.08 8.42 12.54; F46 4.16 7.42 10.78; F51 6.25 8.42 12.54; F63 4.16 9.69 14.01; F65 2.68 5.67 12.18; F71 5.65 5.67 12.18; Br81 4.17 4.80 15.30"}, {"state": "HBr", "formula": "HBr", "bonded_neighbours_Å": {"H1": "Br2 1.42"}, "bader_charges_e": {"H1": 0.13, "Br2": -0.13}}, {"state": "HF", "formula": "HF", "bonded_neighbours_Å": {"H1": "F2 0.92"}, "bader_charges_e": {"H1": 0.72, "F2": -0.72}}, {"state": "the surface without its Pb atom and 2 F", "formula": "Pb₂₆F₅₂", "other_starts_relaxed_by_dft_lie_higher_by_eV": [0.0, 0.25, 0.3, 0.65], "bonded_neighbours_Å": {"F50": "Pb20 2.33, Pb26 2.54, Pb12 2.54", "F45": "Pb12 2.37, Pb16 2.39, Pb5 2.52", "F58": "Pb25 2.28, Pb16 2.54, Pb19 2.54", "F63": "Pb26 2.42, Pb24 2.44", "Pb12": "F45 2.37, F35 2.44, F46 2.49, F50 2.54, F53 2.55, F48 2.58", "Pb26": "F53 2.32, F63 2.42, F42 2.43, F28 2.47, F50 2.54", "Pb16": "F45 2.39, F47 2.47, F58 2.54, F33 2.54, F48 2.55, F57 2.61", "Pb19": "F60 2.29, F57 2.37, F69 2.42, F62 2.50, F67 2.51, F58 2.54"}, "gap_eV": {"r²SCAN+rVV10": 4.49, "HSE06-D3(BJ)": 5.12}, "dipole_e_Å": 0.52, "positions_Å": "Pb12 6.17 8.35 10.04; Pb16 4.12 4.87 10.03; Pb19 6.11 3.58 13.36; Pb26 6.07 10.81 13.14; F45 4.17 7.19 10.60; F50 6.45 8.37 12.56; F58 3.92 4.55 12.54; F63 3.94 10.31 12.09"}, {"state": "PbFBr", "formula": "PbBrF", "bonded_neighbours_Å": {"Pb1": "F2 2.04, Br3 2.60"}, "bader_charges_e": {"Pb1": 1.24, "F2": -0.71, "Br3": -0.53}, "homo_lumo_gap_eV": {"r²SCAN+rVV10": 3.63, "HSE06-D3(BJ)": 4.3}, "positions_Å": "Pb1 8.78 8.93 8.24; F2 9.53 7.08 8.66; Br3 6.48 8.14 7.33"}, {"state": "PbF₂", "formula": "PbF₂", "bonded_neighbours_Å": {"Pb1": "F2 2.04, F3 2.04"}, "bader_charges_e": {"Pb1": 1.42, "F3": -0.71}}, {"state": "SiBr₄", "formula": "SiBr₄", "bonded_neighbours_Å": {"Si1": "Br4 2.19, Br3 2.19, Br5 2.19, Br2 2.19"}, "bader_charges_e": {"Si1": 2.72, "Br5": -0.68}}, {"state": "SiFBr₃", "formula": "SiBr₃F", "bonded_neighbours_Å": {"Si1": "F2 1.58, Br3 2.18, Br4 2.18, Br5 2.18"}, "bader_charges_e": {"Si1": 2.94, "F2": -0.86, "Br5": -0.69}}]}, "notes_on_the_results": {"doubts": ["With a first anionic ligand this site rebuilds locally, which in three cases gained only 0.1 to 0.2 eV in r²SCAN+rVV10. The other methods probably differ mostly over that, and not over the exchange. The vacancy rebuilds likewise.", "Against the bulk crystal the vacancy costs 0.27 eV in r²SCAN+rVV10 but 0.74 in HSE06-D3(BJ), so its form may be peculiar to the former."]}, "run_times": ["r²SCAN+rVV10 relaxation in our DFT code, with the learned potential PET-MAD choosing the steps, 14 runs (78 to 81 atoms): 27 to 150 s each on 16 vCPUs (AMD EPYC, Intel Xeon).", "r²SCAN+rVV10 single point in our DFT code, with a search for lower electronic states, 14 runs (78 to 81 atoms): 44 to 96 s each on 16 vCPUs (AMD EPYC, Intel Xeon, Intel Xeon 6975P-C).", "search for low forms with the learned potential PET-MAD and D3(BJ), 5 runs (78 to 81 atoms): 718 to 4,477 s each on 16 vCPUs (AMD EPYC, Intel Xeon).", "search for low forms with the learned potential PET-MAD and D3(BJ) (81 atoms): 1,565 s on 32 vCPUs (AMD EPYC).", "rev-vdW-DF2 single point in our DFT code, with a search for lower electronic states, 4 runs (78 to 81 atoms): 28 to 77 s each on 16 vCPUs (AMD EPYC, Intel Xeon).", "RPBE single point in our DFT code, with a search for lower electronic states, 4 runs (78 to 81 atoms): 20 to 96 s each on 16 vCPUs (AMD EPYC, Intel Xeon, Intel Xeon 6975P-C).", "HSE06-D3(BJ) single point in our DFT code, with a search for lower electronic states (81 atoms): 15 s on one H200.", "ωB97M-V single point in our DFT code, with a search for lower electronic states (81 atoms): 24 s on one H200.", "HSE06-D3(BJ) single point in our DFT code, with a search for lower electronic states (81 atoms): 15 s on one H100.", "ωB97M-V single point in our DFT code, with a search for lower electronic states (81 atoms): 24 s on one H100.", "search for a molecule's low forms with the learned potential OrbMol-v2, 6 runs (2 to 5 atoms): 9 to 16 s each on 8 vCPUs (AMD EPYC, Intel Xeon).", "r²SCAN+rVV10 relaxation of a molecule in our DFT code, with the learned potential OrbMol-v2 choosing the steps, 6 runs (2 to 5 atoms): 12 to 26 s each on 16 vCPUs (AMD EPYC, Intel Xeon).", "r²SCAN+rVV10 single point of a molecule in our DFT code, with a search for lower electronic states, 6 runs (2 to 5 atoms): 32 to 107 s each on 8 vCPUs (AMD EPYC, Intel Xeon).", "rev-vdW-DF2 single point of a molecule in our DFT code, with a search for lower electronic states, 6 runs (2 to 5 atoms): 18 to 58 s each on 8 vCPUs (AMD EPYC, Intel Xeon).", "RPBE single point of a molecule in our DFT code, with a search for lower electronic states, 6 runs (2 to 5 atoms): 9 to 32 s each on 8 vCPUs (AMD EPYC, Intel Xeon).", "HSE06-D3(BJ) single point of a molecule in our DFT code, with a search for lower electronic states, 4 runs (2 to 3 atoms): 19 to 82 s each on 8 vCPUs (AMD EPYC, Intel Xeon).", "ωB97M-V single point of a molecule in our DFT code, with a search for lower electronic states, 4 runs (2 to 3 atoms): 59 to 150 s each on 8 vCPUs (AMD EPYC, Intel Xeon).", "HSE06-D3(BJ) single point in our DFT code, with a search for lower electronic states, 2 runs (78 atoms): 215 to 240 s each on 16 vCPUs (AMD EPYC, Intel Xeon).", "ωB97M-V single point in our DFT code, with a search for lower electronic states, 2 runs (78 atoms): 527 to 696 s each on 16 vCPUs (AMD EPYC).", "HSE06-D3(BJ) single point of a molecule in our DFT code, with a search for lower electronic states, 2 runs (5 atoms): 11 s each on one H200.", "ωB97M-V single point of a molecule in our DFT code, with a search for lower electronic states (5 atoms): 17 s on one H100.", "ωB97M-V single point of a molecule in our DFT code, with a search for lower electronic states (5 atoms): 17 s on one H200.", "r²SCAN+rVV10 single point of the bulk crystal in our DFT code, with a search for lower electronic states (3 atoms): 4 s on 16 vCPUs (AMD EPYC).", "rev-vdW-DF2 single point of the bulk crystal in our DFT code, with a search for lower electronic states (3 atoms): 3 s on 16 vCPUs (AMD EPYC).", "RPBE single point of the bulk crystal in our DFT code, with a search for lower electronic states (3 atoms): 3 s on 16 vCPUs (AMD EPYC).", "HSE06-D3(BJ) single point of the bulk crystal in our DFT code, with a search for lower electronic states (3 atoms): 36 s on 16 vCPUs (AMD EPYC).", "ωB97M-V single point of the bulk crystal in our DFT code, with a search for lower electronic states (3 atoms): 15 s on one H200."]}